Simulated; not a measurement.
{"material": "amorphous SiO₂/largely crystalline HfO₂ with an oxide layer of B, at 3.6×10¹⁴ cations/cm²", "family": "thinner and thicker dipole layers between amorphous silica and largely crystalline hafnia", "design": {"dopant": "B", "codopant": null, "share": 50, "cations": 4}, "added_cations_1e14_per_cm2": {"B": 3.63}, "method": "Learned potentials made this structure. NEP89 quenched the two films, and PET-MAD relaxed them, and then, with every mass set to 25 u, melted the middle of the stack at 5000 K, held it at 3200 K for 4.5 ps, cooled it to 1400 K in 9 ps and then to 100 K, and relaxed it. r²SCAN at 500 eV (PAW, Γ point, dipole correction) then relaxed it for up to 12 steps, towards 0.12 eV/Å. Atoms tagged 0 stayed where the potentials put them, and those tagged 2 moved as one body. The undoped stacks' and crystalline oxides' values were calculated beforehand in the DFT code, with the same PAW files. A threshold shift is the vacuum step of a blank, which is the same stack with a layer of HfO₂, less this stack's. The blank's layer has as many cations as this one. What HSE06 adds to the blank is taken from a blank with eight. No cell was tested for whether bonds still join the silica to the hafnia.", "check_against_measurements": "At this dose the method failed its check. With La, Al and Y, mean shifts from the blank were 0.165 V off, where predicting no shift gives 0.166, though the three came out in the measured order. From the stack with no layer, which wasn't the check's zero, they were 0.05 V off. The measured values were interpolated or scaled from other doses, and the other elements and quantities are unchecked at this one. No measured shift was compared for B.", "limits": "There is no silicon channel, gate metal or fixed charge, and the layer was put at the interface by hand. The potentials have no explicit long-range electrostatics. PET-MAD's energies favour large dipoles more than r²SCAN's do, so it probably exaggerates differences between layers. The slab's free faces can set its gap. The melt's height is fixed by an assumed volume for each oxide, which the added thickness mostly repeats.", "note": "This is one small glass. Its step scatters from glass to glass by 0.6 to 1.2 V, depending on the layer, so only the mean of many is a prediction. A state's shares are as the DFT code divides it among the atoms, and another division would give other shares.", "zero_of_the_shifts": "The blank only adds HfO₂ to HfO₂, which should shift nothing, yet its vacuum step lies 0.21 ± 0.05 V from that of the stack with no layer, for an unknown cause. So the zero of these shifts is unsure by about that much, and those from the blank were mostly more negative than the measured ones. This layer's mean shift is negative from the blank and positive from the stack with no layer, so the calculation doesn't show which way it moves a threshold.", "threshold_shift_of_all_cells_V": {"mean": -0.098, "standard_error": 0.08, "cells": 127, "mean_from_the_stack_with_no_layer": 0.111}, "r2SCAN": {"vacuum_step_hafnia_less_silica_eV": -1.704, "slab_gap_eV": 4.256, "highest_filled_state_shares": {"O": 0.95, "Si": 0.01, "Hf": 0.04, "B": 0.0}, "lowest_empty_state_shares": {"O": 0.4, "Si": 0.0, "Hf": 0.6, "B": 0.0}, "threshold_shift_V": 0.282, "largest_force_left_eV_per_angstrom": 0.07, "dopants": {"B": {"effective_coordination_number": 2.88, "oxygen_bond_angstrom": 1.375, "share_of_its_oxygens_on_Si": 0.25, "share_of_its_oxygens_on_Hf": 0.83}}, "Si_O_Si_bridges": 42, "oxygens_on_one_Si": 12, "O_O_bonds": 0}, "HSE06_on_that_structure": {"vacuum_step_hafnia_less_silica_eV": -1.84, "slab_gap_eV": 5.343}, "structure_from_the_learned_potentials": {"cell_angstrom": [10.5, 10.5, 28.0], "elements": "O Si Si Si O O O Si O O O O O O O Si O O Si Si O O Si O O Si O O Si O Si O Si O Si O O O Si O O O O O Si Si O O O Si O O O O Si O O Si O O O O O Si O Si O Si Si Si O O O O Hf O O O Hf Hf O Hf O Hf Hf O O Hf O O O O Hf O O O O Hf Hf O O O Hf O O Hf O O O O Hf O Hf Hf O O Hf Hf Hf O O O O O O O O O Hf O O Hf Hf Hf Hf O O O O Hf O O O O B O B B O O O O O B", "tags": "0001010110010101001110110111000101111000000100001001010101111010110001011212121111122222121211121222222211212221121212112122121111212212112221111111111111", "positions_angstrom": [[7.743, 0.365, 5.789], [9.655, 6.299, 8.408], [7.18, 1.645, 6.664], [9.905, 5.801, 11.488], [1.966, 5.513, 5.991], [2.625, 4.127, 9.797], [10.245, 7.582, 7.623], [2.203, 9.068, 10.48], [1.208, 10.176, 11.08], [6.762, 8.245, 5.594], [7.498, 1.3, 8.242], [2.306, 7.343, 15.181], [8.402, 5.485, 7.757], [7.157, 7.565, 11.497], [0.429, 5.288, 8.329], [9.066, 0.867, 12.405], [3.124, 0.401, 7.015], [3.268, 7.054, 7.753], [7.847, 3.323, 16.221], [4.199, 5.186, 12.921], [8.447, 5.453, 12.221], [9.973, 4.476, 6.037], [7.102, 6.321, 12.598], [3.685, 6.663, 12.495], [5.882, 6.712, 7.582], [1.908, 3.816, 11.192], [0.179, 6.646, 12.634], [7.148, 9.965, 10.315], [1.796, 0.036, 7.885], [5.55, 1.588, 6.464], [4.544, 6.226, 8.34], [1.979, 7.44, 10.626], [3.195, 3.532, 8.432], [9.51, 6.486, 10.034], [4.101, 4.598, 16.036], [7.348, 3.061, 14.679], [10.066, 1.305, 13.599], [1.057, 1.199, 8.78], [6.973, 10.341, 8.791], [4.412, 6.795, 5.455], [4.245, 4.676, 7.957], [9.366, 8.758, 5.603], [4.045, 2.17, 8.54], [5.802, 5.268, 12.558], [7.913, 9.271, 6.183], [8.308, 4.665, 6.36], [7.144, 5.593, 5.556], [2.264, 9.379, 8.931], [1.625, 2.224, 11.229], [2.872, 6.86, 6.175], [5.365, 10.351, 8.433], [4.532, 6.54, 9.945], [7.734, 9.245, 7.832], [3.743, 8.948, 11.08], [6.051, 6.814, 5.97], [9.694, 1.29, 10.935], [7.751, 3.126, 6.334], [7.299, 9.18, 11.719], [8.723, 9.758, 12.321], [4.353, 3.084, 16.458], [3.117, 4.162, 12.242], [1.903, 3.441, 7.42], [0.448, 4.537, 11.287], [0.908, 4.65, 6.897], [3.892, 4.893, 14.482], [3.588, 7.306, 11.03], [0.64, 10.018, 6.914], [0.274, 8.526, 6.423], [4.538, 0.976, 7.582], [0.743, 1.122, 10.441], [1.712, 7.989, 5.785], [7.658, 1.624, 12.809], [1.006, 2.254, 17.111], [2.245, 5.808, 20.724], [9.977, 2.08, 18.408], [10.218, 2.313, 20.517], [0.577, 4.284, 14.576], [2.246, 9.309, 20.727], [4.961, 2.468, 18.32], [4.752, 9.298, 18.351], [8.856, 7.381, 18.414], [2.01, 7.167, 17.314], [3.712, 7.326, 18.418], [3.712, 9.307, 22.124], [6.376, 0.564, 21.022], [7.491, 2.316, 20.725], [4.963, 5.814, 20.54], [6.376, 7.562, 21.023], [1.109, 4.458, 18.712], [5.006, 0.561, 22.497], [3.673, 0.642, 18.033], [7.822, 4.064, 22.541], [9.826, 9.061, 18.531], [6.035, 4.136, 18.935], [3.396, 3.771, 18.788], [7.488, 9.314, 20.727], [8.271, 4.82, 16.595], [3.711, 2.307, 22.124], [8.968, 2.312, 22.105], [10.26, 7.563, 22.472], [7.82, 0.565, 22.54], [10.217, 5.812, 20.517], [3.71, 5.808, 22.122], [4.963, 9.313, 20.541], [9.04, 3.736, 18.763], [1.944, 0.402, 17.021], [2.563, 7.557, 22.54], [0.247, 9.295, 16.66], [2.564, 4.058, 22.54], [5.007, 7.559, 22.497], [1.132, 0.558, 21.005], [0.338, 6.182, 16.675], [5.295, 6.0, 18.493], [1.131, 4.057, 21.002], [5.894, 9.451, 16.714], [2.563, 0.557, 22.545], [9.568, 5.524, 18.115], [8.968, 5.811, 22.105], [0.408, 2.37, 15.043], [4.396, 8.505, 14.686], [10.262, 4.059, 22.473], [7.012, 7.135, 14.025], [10.259, 0.562, 22.473], [5.007, 4.061, 22.498], [8.432, 9.364, 16.018], [4.964, 2.314, 20.541], [3.04, 8.987, 16.634], [6.173, 7.706, 18.897], [6.359, 8.907, 14.634], [0.989, 7.807, 18.863], [2.246, 2.306, 20.726], [0.576, 6.305, 14.517], [1.131, 7.559, 21.002], [8.967, 9.312, 22.105], [7.295, 0.409, 16.991], [7.49, 5.813, 20.725], [2.691, 5.078, 16.954], [8.794, 0.372, 18.354], [7.821, 7.562, 22.539], [6.376, 4.063, 21.023], [10.216, 9.312, 20.517], [1.876, 1.018, 15.175], [0.847, 0.383, 18.84], [6.809, 2.411, 17.167], [3.295, 8.33, 15.369], [6.076, 0.505, 18.778], [7.281, 1.782, 14.121], [2.356, 4.338, 18.17], [9.142, 2.244, 16.328], [5.197, 5.652, 16.561], [6.919, 0.702, 14.928], [6.191, 9.568, 12.825], [9.921, 7.916, 14.859], [9.689, 8.856, 15.758]]}, "structure_after_r2SCAN": {"cell_angstrom": [10.5, 10.5, 28.0], "elements": "O Si Si Si O O O Si O O O O O O O Si O O Si Si O O Si O O Si O O Si O Si O Si O Si O O O Si O O O O O Si Si O O O Si O O O O Si O O Si O O O O O Si O Si O Si Si Si O O O O Hf O O O Hf Hf O Hf O Hf Hf O O Hf O O O O Hf O O O O Hf Hf O O O Hf O O Hf O O O O Hf O Hf Hf O O Hf Hf Hf O O O O O O O O O Hf O O Hf Hf Hf Hf O O O O Hf O O O O B O B B O O O O O B", "tags": "0001010110010101001110110111000101111000000100001001010101111010110001011212121111122222121211121222222211212221121212112122121111212212112221111111111111", "positions_angstrom": [[7.743, 0.365, 5.789], [9.655, 6.299, 8.408], [7.18, 1.645, 6.664], [9.944, 5.768, 11.452], [1.966, 5.513, 5.991], [2.636, 4.129, 9.792], [10.245, 7.582, 7.623], [2.252, 9.061, 10.479], [1.276, 10.173, 11.099], [6.762, 8.245, 5.594], [7.498, 1.3, 8.242], [2.473, 7.272, 15.095], [8.402, 5.485, 7.757], [7.191, 7.531, 11.434], [0.429, 5.288, 8.329], [9.144, 0.795, 12.371], [3.124, 0.401, 7.015], [3.268, 7.054, 7.753], [8.036, 3.261, 16.156], [4.266, 5.155, 12.867], [8.496, 5.412, 12.174], [9.973, 4.476, 6.037], [7.16, 6.286, 12.531], [3.746, 6.644, 12.49], [5.882, 6.712, 7.582], [1.924, 3.799, 11.176], [0.255, 6.578, 12.596], [7.174, 9.972, 10.311], [1.796, 0.036, 7.885], [5.55, 1.588, 6.464], [4.544, 6.226, 8.34], [2.023, 7.435, 10.628], [3.195, 3.532, 8.432], [9.534, 6.493, 10.029], [4.303, 4.486, 15.961], [7.499, 3.011, 14.629], [10.153, 1.21, 13.565], [1.057, 1.199, 8.78], [6.973, 10.341, 8.791], [4.412, 6.795, 5.455], [4.245, 4.676, 7.957], [9.366, 8.758, 5.603], [4.045, 2.17, 8.54], [5.86, 5.24, 12.485], [7.913, 9.271, 6.183], [8.308, 4.665, 6.36], [7.144, 5.593, 5.556], [2.264, 9.379, 8.931], [1.671, 2.205, 11.229], [2.872, 6.86, 6.175], [5.365, 10.351, 8.433], [4.559, 6.524, 9.944], [7.734, 9.245, 7.832], [3.796, 8.936, 11.065], [6.051, 6.814, 5.97], [9.741, 1.248, 10.906], [7.751, 3.126, 6.334], [7.356, 9.14, 11.679], [8.796, 9.686, 12.276], [4.536, 2.967, 16.381], [3.129, 4.17, 12.221], [1.903, 3.441, 7.42], [0.452, 4.485, 11.239], [0.908, 4.65, 6.897], [4.025, 4.809, 14.426], [3.628, 7.297, 11.028], [0.64, 10.018, 6.914], [0.274, 8.526, 6.423], [4.538, 0.976, 7.582], [0.792, 1.101, 10.438], [1.712, 7.989, 5.785], [7.752, 1.575, 12.756], [1.188, 2.184, 17.021], [2.484, 5.722, 20.637], [10.179, 1.995, 18.331], [10.457, 2.227, 20.43], [0.759, 4.19, 14.487], [2.485, 9.223, 20.64], [5.177, 2.381, 18.241], [4.961, 9.218, 18.276], [9.09, 7.312, 18.348], [2.23, 7.069, 17.23], [3.94, 7.227, 18.315], [3.951, 9.221, 22.037], [6.615, 0.478, 20.935], [7.73, 2.229, 20.638], [5.202, 5.727, 20.453], [6.615, 7.476, 20.936], [1.345, 4.392, 18.64], [5.246, 0.475, 22.41], [3.882, 0.551, 17.951], [8.061, 3.978, 22.454], [10.05, 8.992, 18.452], [6.263, 4.048, 18.854], [3.63, 3.704, 18.724], [7.728, 9.228, 20.64], [8.493, 4.748, 16.537], [3.95, 2.221, 22.037], [9.207, 2.226, 22.018], [10.5, 7.477, 22.385], [8.059, 0.479, 22.453], [10.456, 5.726, 20.43], [3.949, 5.721, 22.035], [5.202, 9.227, 20.454], [9.278, 3.664, 18.705], [2.149, 0.334, 16.924], [2.802, 7.471, 22.454], [0.429, 9.273, 16.573], [2.803, 3.972, 22.453], [5.246, 7.473, 22.411], [1.371, 0.472, 20.918], [0.555, 6.081, 16.6], [5.522, 5.908, 18.407], [1.37, 3.971, 20.916], [6.09, 9.374, 16.651], [2.802, 0.471, 22.458], [9.804, 5.45, 18.056], [9.207, 5.725, 22.018], [0.578, 2.28, 14.954], [4.563, 8.432, 14.618], [10.501, 3.973, 22.386], [7.138, 7.085, 13.964], [10.498, 0.476, 22.386], [5.246, 3.975, 22.412], [8.613, 9.31, 15.929], [5.203, 2.228, 20.454], [3.21, 8.902, 16.559], [6.396, 7.615, 18.809], [6.52, 8.858, 14.586], [1.224, 7.733, 18.769], [2.485, 2.22, 20.64], [0.744, 6.23, 14.451], [1.37, 7.472, 20.916], [9.206, 9.226, 22.018], [7.5, 0.341, 16.918], [7.729, 5.727, 20.639], [2.91, 4.981, 16.876], [8.998, 0.293, 18.286], [8.06, 7.476, 22.452], [6.615, 3.977, 20.936], [10.456, 9.226, 20.43], [2.061, 0.946, 15.081], [1.069, 0.311, 18.759], [7.014, 2.343, 17.109], [3.459, 8.258, 15.291], [6.29, 0.416, 18.705], [7.409, 1.734, 14.075], [2.588, 4.26, 18.095], [9.316, 2.164, 16.255], [5.422, 5.515, 16.479], [7.071, 0.65, 14.88], [6.273, 9.534, 12.8], [10.11, 7.836, 14.823], [9.874, 8.805, 15.685]]}, "run_times": ["melt and quench of 2 cells with the learned potential PET-MAD, 64 runs (154 atoms): 2,157 to 5,452 s each on 4 vCPUs (AMD EPYC, Intel Xeon).", "r²SCAN relaxation, 128 runs (154 atoms): 102 to 802 s each on 16 vCPUs (AMD EPYC, Intel Xeon).", "HSE06 single point, 4 runs (154 atoms): 323 to 417 s each on 16 vCPUs (AMD EPYC)."]}